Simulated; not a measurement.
{"formula": "Cu3PO4", "space_group": "P-43m", "property": "electric field gradients and quadrupole couplings", "method": {"name": "r²SCAN", "program": "dft", "known_error": "In our tests on 74 crystals, 83 quadrupole couplings of various elements lay typically 10% from the measured ones, and within 25% four times in five, though small ones can be far off."}, "notes": ["The gradients are for atoms at rest. Vzz is the tensor's principal value of largest size. A coupling is the size of eQVzz/h, for the isotope's tabulated quadrupole moment Q (Stone, IAEA, INDC(NDS)-0833, 2021).", "The remaining notes are on the crystal's structure and ground state.", "r²SCAN binds monovalent Cu in oxides too weakly against divalent Cu and the metal, by about 0.1 eV for each Cu atom in our test against measurement. So it makes Cu₂O unstable against CuO and Cu, though the real one is stable.", "r²SCAN puts Cu's and Ag's filled d levels too high, so such a compound's gap is typically 0.8 to 1.5 eV too narrow, and can close."], "caution": "Some of these results are doubtful; see the notes after them.", "structure": {"cell": {"a": 4.471}, "sites": [["Cu", "3c", 0, 0.5, 0.5], ["P", "1a", 0, 0, 0], ["O", "4e", 0.1997, 0.1997, 0.1997]], "relaxed_in": "r²SCAN", "starting_structure": "a calculated one from the Open Quantum Materials Database"}, "values": {"sites": {"Cu": {"Vzz_1e21_V_per_m2": 7.48, "asymmetry": 0.0, "Vzz_axis": "along ⟨100⟩", "isotope": "63Cu", "quadrupole_coupling_size_MHz": 39.8, "highest_NQR_line_MHz": 19.9}, "P": {"Vzz_1e21_V_per_m2": 0.0}, "O": {"Vzz_1e21_V_per_m2": 8.7, "asymmetry": 0.0, "isotope": "17O", "quadrupole_coupling_size_MHz": 5.39, "highest_NQR_line_MHz": 1.62}}}, "ground_state": {"method": "r²SCAN", "program": "dft", "energy_above_hull_meV_per_atom": 172, "magnetic_order": "none"}, "notes_on_the_results": {"notes": ["Among the atoms of Cu, Vzz lies along 3 different directions.", "By Löwdin's projections, Cu's d orbitals hold 9.86 electrons, and dxy + dx²−y² − (dxz + dyz)/2 − dz² is +0.02, with z along the axis of Vzz. These counts move charge from anions to cations, so they compare only between sites with like neighbours, and to about 0.03 electron. A positive imbalance makes Vzz more positive, but uneven p orbitals, which aren't counted, often outweigh it.", "At O, a coarser mesh of k-points may change the gradient by up to a quarter, or by 0.04 × 10²¹ V/m² where it is small."]}, "run_times": {"this_property": ["r²SCAN single point with electric field gradients, 2 runs (8 atoms): 15 s (2,000 k-points) and 26 s (4,394 k-points) on 4 vCPUs (AMD EPYC).", "r²SCAN single point (8 atoms, 11×11×11 k-mesh): 14 s on 4 vCPUs (AMD EPYC).", "Together these used 3.7 vCPU-minutes."]}}